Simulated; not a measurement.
{"formula": "BaCu2Zn", "space_group": "Pmmn", "property": "plasma frequency and Fermi velocity", "method": {"name": "r²SCAN", "program": "The DFT code and BoltzTraP2 26.3.1", "known_error": "In our tests on 28 metals, its plasma frequencies missed the measured ones by 13% in the median and were mostly too high, most of all in the magnets Fe and FeSn, at 1.7 and 2.6 times the measured."}, "notes": ["BoltzTraP2 interpolated the bands from 3504 irreducible k-points. The sums over the Fermi surface are at 300 K, without spin–orbit coupling. The plasma frequency is Drude's, unscreened. All electrons are taken to have one mean free path λ, which isn't calculated. Correlations that make electrons heavier are left out."], "structure": {"origin_choice": 2, "cell": {"a": 4.311, "b": 6.978, "c": 5.946}, "sites": [["Ba", "2a", 0.25, 0.25, 0.1059], ["Cu", "4e", 0.25, 0.0676, 0.5849], ["Zn", "2b", 0.25, 0.75, 0.3983]], "relaxed_in": "r²SCAN", "starting_structure": "a calculated one from the Alexandria database"}, "values": {"plasma_frequency_eV": 4.34, "rms_fermi_velocity_1e5_m_per_s": 5.37, "resistivity_times_mean_free_path_1e-16_ohm_m2": 15.8, "lowest_plasma_frequency_eV": 1.94, "highest_plasma_frequency_eV": 5.16, "resistivity_times_mean_free_path_along_best_axis_1e-16_ohm_m2": 11.5, "resistivity_times_mean_free_path_along_worst_axis_1e-16_ohm_m2": 51.7}, "ground_state": {"method": "r²SCAN", "program": "dft", "energy_above_hull_meV_per_atom": 20, "magnetic_order": "none"}, "notes_on_the_results": {"notes": ["The plasma frequency is 5.16 eV along b, 5.11 along a and 1.94 along c, with a root mean square of 4.34. On their own k-mesh, these sums have 0.56 states per eV and atom at the Fermi level.", "The resistivity times λ is 11.5 × 10⁻¹⁶ Ω m² along b, 12.0 along a and 51.7 along c, with a harmonic mean of 15.8.", "The remaining notes are on the crystal's structure and ground state.", "The crystal lies 20 meV per atom above another structure of this formula, one from Alexandria in space group R-3m."]}, "run_times": {"this_property": ["r²SCAN single point with band energies (8 atoms, 240 k-points, bands at 81 k-points): 23 s on 4 vCPUs (Intel Xeon).", "r²SCAN single point with band energies, 10 runs (8 atoms, 240 k-points): from 9 s (bands at 480 k-points) to 44 s (bands at 1,168 k-points) on 16 vCPUs, summing to 3.0 min.", "BoltzTraP2, band interpolation and Boltzmann transport, 4 runs (8 atoms, 6 bands): from 6 s (81 irreducible k-points) to 12 s (1,309 irreducible k-points) on 4 vCPUs (Intel Xeon), summing to 30 s.", "BoltzTraP2, band interpolation and Boltzmann transport (8 atoms, 6 bands, 3,504 irreducible k-points): 58 s on 32 vCPUs (AMD EPYC).", "Together these used 83 vCPU-minutes."]}}